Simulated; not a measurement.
{"series": "SiCl2* → SiCl* + Cl* on C54-TiSi₂(111)", "what_changes": "the layer that covers the face", "about": "These values are gathered from the members' own records, and the series may have further members that aren't given here. A pair of members is compared in the methods that have both. The methods disagree on it if two put it in opposite orders, each by more than any stated margin, and it's otherwise too close to tell if one is within that margin. Signs are counted likewise. A percentage is null where the mean size is within the margin. Agreement between methods doesn't show that they're right.", "quantities": [{"quantity": "the top above the free molecule, in eV", "methods_and_checks": ["Plane-wave PAW DFT. rev-vdW-DF2 made the structures and vibrations, from starts that learned potentials proposed, and r²SCAN+rVV10, optB88-vdW and RPBE are single points on those structures. optB88-vdW is close kin to rev-vdW-DF2, so their agreement shows little. RPBE has no dispersion, so it binds large fragments too weakly, to the slab and to each other. A star marks what is adsorbed. Energies are electronic, with no zero-point energy unless they say so. PET-MAD ran with D3 dispersion. A covered cell keeps its whole layer, and no barrier to getting through that is counted. Against 15 barriers of small molecules on Ru, Rh, Ir and NiAl, derived from measurements (three are those of functionals that match molecular beams, one of them RPBE), the mean absolute error was 0.41 eV (46% of the mean size) in rev-vdW-DF2, 0.50 (55%) in r²SCAN+rVV10, 0.35 (39%) in optB88-vdW and 0.16 (18%) in RPBE. On average rev-vdW-DF2 put the 7 from the gas 0.56 eV (77%) too low, the 5 splittings on the surface 0.29 eV (31%) too low and the 3 recombinations 0.28 eV (22%) too high. In rev-vdW-DF2, 29 differences between them of over 0.2 eV (0.87 on average) were 58% off, and 86% had the right sign. So rev-vdW-DF2 missed our pass mark (0.2 eV and 25%, with differences under 50% off and 85% right in sign). RPBE met it. Trends between faces are barely tested. No measured case had a halogen, a precursor or a large ligand, or was on Mo or a silicide. That check is of clean faces. Among spectators only two values were checked, water's binding among O on Ru and CO's barrier to burning among O on Rh (with 0.44 of a layer, against the measured 0.5), and the mean absolute error was 0.18 eV (20% of the mean size) in rev-vdW-DF2, 0.33 (37%) in r²SCAN+rVV10, 0.18 (21%) in optB88-vdW and 0.27 (30%) in RPBE. These are too few for a pass."], "members": [{"member": "none", "rev-vdW-DF2": -1.47, "r²SCAN+rVV10": -1.6, "optB88-vdW": -1.36, "RPBE": -0.51}, {"member": "Si*, 24 in the cell, or 17.6 a nm²", "note": "Its own record lists doubts. ", "r²SCAN+rVV10": -2.25, "optB88-vdW": -2.18, "RPBE": -1.32}]}]}